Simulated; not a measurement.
{"formula": "Ca2Ni2GaC", "space_group": "Immm", "property": "orbital make-up of the electronic states", "method": {"name": "r²SCAN, with Löwdin's projections of the states", "program": "our DFT code", "known_error": "In our tests on 61 crystals, our DFT code and VASP agreed within 0.05 eV on a centre and 1 point on a share nine times in ten, but another choice of orbitals often changes a share by 10 to 60% of itself, and typically moves a centre by 0.1 eV, or by 0.3 for an early metal's d and 0.7 for a metal's p."}, "notes": ["Our DFT code projects the states on free atoms' orbitals, made orthogonal by Löwdin's method, and our own script averages over energy, so counts and shares are approximate.", "A shell's centre is the mean energy of the middle 80% of its filled states, over all its element's atoms, and its marks are the means around their 10% and 90% points. Its count includes its share of the bonds, so a formally empty shell has one too.", "Energies are from the Fermi level, and states are counted down to −12 eV, or −17 for Ga 4s, Ga 4p and C 2p. A shell may have gaps between its marks, so its centre is a mean and needn't be a level. Weight in a distant band can pull a mark far out, and the centre too.", "Densities of states are of both spins, and are converged to about 5%, except beside narrow peaks and in dips. Those at the Fermi level are averaged over about 0.1 eV, so beside a steep edge they take in its tail.", "The rest of the states lies in shells that aren't named, such as most elements' outer s, or in no orbital, as between the atoms. Most metals' empty p shells aren't projected on, so their neighbours' counts and shares take in part of that weight.", "The empty d shell of Ca is projected on for the shares, and not for the counts.", "The d shell of Ca is wide enough to take in part of the neighbours' states, so its weight at the Fermi level can be too high."], "structure": {"cell": {"a": 3.992, "b": 6.082, "c": 8.795}, "sites": [["Ca", "4i", 0, 0, 0.3111], ["Ni", "4g", 0, 0.211, 0], ["Ga", "2b", 0, 0.5, 0.5], ["C", "2d", 0.5, 0, 0.5]], "relaxed_in": "r²SCAN", "starting_structure": "a calculated one, made by putting other elements into a structure from the Materials Project or the Crystallography Open Database and relaxing it with the learned potential PET-OMat"}, "values": {"filled_shells": {"Ni 3d": {"electrons_per_atom": 8.8, "centre_eV": -2.33, "lower_mark_eV": -4.1, "upper_mark_eV": -1.3}, "Ga 4s": {"electrons_per_atom": 1.5, "centre_eV": -6.77, "lower_mark_eV": -7.7, "upper_mark_eV": -3.1}, "Ga 4p": {"electrons_per_atom": 2.9, "centre_eV": -2.46, "lower_mark_eV": -4.3, "upper_mark_eV": -0.6}, "C 2p": {"electrons_per_atom": 3.7, "centre_eV": -3.32, "lower_mark_eV": -4.8, "upper_mark_eV": -0.6}}, "states_at_the_fermi_level_per_eV_per_atom": 0.4, "mean_states_per_eV_per_atom_in_ranges_from_the_fermi_level": {"−1.5 to 0 eV": 0.51, "−0.3 to 0 eV": 0.44, "0 to 0.3 eV": 0.37, "0 to 1.5 eV": 0.5}, "shares_at_the_fermi_level_percent": {"Ni 3d": 40, "C 2p": 19, "Ga 4p": 16, "Ca 3d": 15, "Ga 4s": 1, "the rest": 9}, "states_at_the_fermi_level_per_eV_per_atom_of_its_element": {"Ca 3d": 0.19, "Ni 3d": 0.49, "Ga 4s": 0.019, "Ga 4p": 0.38, "C 2p": 0.45}}, "ground_state": {"method": "r²SCAN", "program": "our DFT code", "energy_above_hull_meV_per_atom": 0, "magnetic_order": "none"}, "notes_on_the_results": {"notes": ["Within 1.5 eV of the Fermi level the density of states, per eV and atom and averaged over about 0.1 eV, is highest (0.73) at +1.30 eV. Within 1.5 eV of the Fermi level it is lowest (0.34) at +0.30 eV."]}, "run_times": {"this_property": ["Our DFT code, r²SCAN single point with density of states, 2 runs (6 atoms, 11×11×11 k-mesh, 20×20×20 k-mesh for the density of states): 34 to 36 s each on 16 vCPUs (AMD EPYC).", "Of these, the runs added for the analysis of the shells (methods run: r²SCAN) used 9.6 vCPU-minutes.", "Of these, the runs added for the analysis of the Fermi level (methods run: r²SCAN) used 9.1 vCPU-minutes.", "A calculation may also rest on runs that weren't added for it."]}}